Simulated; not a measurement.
{"formula": "Ag2(PF6)F2", "space_group": "P-3m1", "property": "Bader charges", "method": {"name": "r²SCAN, with Bader's analysis of the density", "program": "our DFT code", "known_error": "In our tests on over 100 crystals, our DFT code's and VASP's mean charges of an element differed by 0.01 e in the median, and by about 0.3 e at most, in perchlorates, where our DFT code's match a calculation with all the electrons."}, "notes": ["Sites are numbered by element in the order of the structure's list, and are given only where an element's atoms differ by 0.05 e or more.", "A Bader charge is not an oxidation state: in a salt it's usually smaller, and in an alloy it also counts how the atoms share the space.", "Our own script averages the atoms' charges, and gives any maximum of the density on a bond between two like atoms of a non-metal or metalloid to those atoms.", "Electrons between the atoms, as in an electride, count as an atom's unless the density has a maximum there.", "The remaining notes are on the crystal's structure and ground state.", "Without a U, r²SCAN can turn an insulating oxide or halide with moments into a metal.", "r²SCAN can give a metal moments that are too large, or that the real one lacks, and can choose the wrong order."], "caution": "The crystal's structure or ground state is in some doubt; see the notes after the results.", "structure": {"cell": {"a": 6.485, "c": 4.21}, "sites": [["Ag", "2d", "1/3", "2/3", 0.2222], ["P", "1a", 0, 0, 0], ["F", "2d", "1/3", "2/3", 0.722], ["F", "6i", 0.1175, 0.8825, 0.2208]], "relaxed_in": "r²SCAN", "starting_structure": "a calculated one from the Alexandria database"}, "values": {"mean_charges_e": {"Ag": 1.1, "P": 4.0, "F": -0.78}, "charges_of_unlike_sites_e": {"F1": -0.67, "F2": -0.81}, "mean_basin_volumes_Å3": {"Ag": 20.2, "P": 2.1, "F": 13.9}}, "ground_state": {"method": "r²SCAN", "program": "our DFT code", "energy_above_hull_meV_per_atom": 78, "magnetic_order": "antiferromagnetic", "kind_of_order_is_decided_in_this_method": false}, "notes_on_the_results": {"notes": ["The remaining notes are on the crystal's structure and ground state.", "The magnetic order is undecided, since the lowest states are too close to rank with confidence.", "The ground state's Fermi level lies about 0.6 eV below a gap of about 2.5 eV, with 2 holes between them for every 22 atoms."]}, "run_times": {"this_property": ["Our DFT code, r²SCAN single point with Bader charges (22 atoms, 384 k-points, spin-polarised): 71 s on 16 vCPUs (AMD EPYC)."]}}